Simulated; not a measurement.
{"molecule": "ZnF(OH)", "what": "The cross section and rate for the ionisation of fluoro(hydroxo)zinc by electrons, with its polarisability, in the gas", "formula": "HFOZn", "ligands": {"OH": "hydroxo"}, "about": "Each species is calculated as one molecule in vacuum, in its lowest form found. Molecules are chosen to fill series, and some have never been made.", "series": ["The ions of MF(OH), in the gas", "The ions of Zn(OH)X, in the gas", "The ions of ZnFX, in the gas", "The ions of ZnF₂₋ₙ(OH)ₙ, in the gas"], "method": {"structure": "The lowest form found of the neutral, a singlet, from starts that the learned potential OrbMol-v2 proposed. It was relaxed in ωB97X-D3(BJ), in PySCF.", "cross_section": "The binary-encounter-Bethe (BEB) model of Kim and Rudd (Phys. Rev. A 50, 3954), a formula with no fitted constant, on the binding and kinetic energies of Hartree–Fock orbitals from PySCF 2.15.1. Those are in def2-TZVP. The level with the largest share (99%) of the orbital that ωB97X-D3(BJ)'s ion lacks is moved to ωB97M-V's vertical ionisation energy, as is any that lies above that, and the others keep Hartree–Fock's energies, which are often too deep. The rates depend strongly on those levels, so they're rougher than the peak. It's the total over all the ions that a collision gives, but leaves out excitation followed by autoionisation. Orbitals of like energies are listed together. Atoms beyond Ne have that basis uncontracted, and SBKJC core potentials, after Huo and Kim (Chem. Phys. Lett. 319, 576). Ionisation from those cores is left out.", "on_G₀W₀'s_levels": "The same sum, on ωB97X-D3(BJ)'s orbitals in that basis, with their binding energies from PySCF's G₀W₀ (density-fitted, by analytic continuation), and with no level moved. Each estimates a band of the photoelectron spectrum, without spin–orbit coupling, though beyond about 20 eV a real band often breaks up into satellites. Levels that DFT puts deeper than 40 eV only keep DFT's energies, and are marked so. A level's make-up is Löwdin's, in the free atoms' orbitals.", "dipole_and_polarisability": "ωB97M-V without its VV10 term, in PySCF, with all electrons in x2c-TZVPPall and diffuse functions. The polarisability is the electronic part alone, from the dipole in small static fields."}, "checks_against_measurements": ["On 13 measured peak cross sections of main-group molecules (etchants, CO2 and halides of Si, Ga, Ge and Sn), BEB on Hartree–Fock's levels is off by a mean of 1.54 Å² (20.6%), and it misses the limits that were set beforehand (20% in values, 50% in their differences, and 85% of those with the right sign). Its mean signed error is -9.8%, and its largest is 3.71 Å². Its differences between related molecules are 38% off, and 10 of the 11 that are clearly not zero have the right sign. On those 13, BEB on G₀W₀'s levels is off by 22.7%, and misses the limits too. On 7 more (alcohols, oxides of nitrogen and C2H2), which are too few to judge, the two are off by 12.5% and 20.6%, or 16.1% and 19.5% with a rough value for SiMe4.", "The rates, and the cross sections away from the peak, aren't checked.", "On 240 measured photoelectron bands up to 20 eV, of 50 small closed-shell molecules with no metal (matched in order), G₀W₀ is off by a mean of 0.24 eV (1.6%) and at most 1.0 eV, which passes the limit of 3% that was set beforehand. On 58 measured first bands of closed shells, many with heavy atoms, G₀W₀ is off by a mean of 0.15 eV (1.3%) and at most 0.5 eV, which passes the limit of 3% that was set beforehand. Radicals' aren't checked.", "On 16 measured polarisabilities (of hydrides, halides, three metallocenes and OsO4), ωB97M-V is off by a mean of 0.31 Å³ (3.6%), which passes the limit of 6% that was set beforehand, as do its trends. It had no case like this one, so this counts as unchecked."], "vertical_ionisation_energy_eV": {"ωB97M-V": 11.65, "PBE0-D3(BJ)": 11.48, "r²SCAN-D4": 11.25, "B2GP-PLYP-D3(BJ)": 11.71, "CCSD(T)": 11.73}, "Hartree–Fock_orbitals_[binding_eV,kinetic_eV,electrons]": [[13.1, 66.1, 2, "moved to the ionisation energy"], [13.6, 63.5, 2], [15.6, 88.8, 4], [16.0, 96.5, 2], [17.2, 67.9, 2], [22.8, 274.2, 4], [22.8, 299.2, 6], [35.1, 74.2, 2], [40.5, 105.4, 2], [107.3, 151.1, 6], [159.5, 79.1, 2], [558.9, 794.5, 2], [713.5, 1013.4, 2]], "BEB_cross_section_Å²": {"12 eV": 0.0192, "15 eV": 0.257, "20 eV": 1.09, "30 eV": 2.64, "50 eV": 4.34, "70 eV": 5.07, "100 eV": 5.4, "200 eV": 5.05, "500 eV": 3.5, "1000 eV": 2.3}, "its_peak": {"eV": 114, "Å²": 5.43}, "BEB_rate_coefficient_for_Maxwellian_electrons_m³_per_s": {"kT = 2 eV": {"value": 3.9e-17, "with_the_methods'_highest_and_lowest_ionisation_energies": [3.7e-17, 4.6e-17]}, "kT = 3 eV": {"value": 4.4e-16, "with_the_methods'_highest_and_lowest_ionisation_energies": [4.4e-16, 4.9e-16]}, "kT = 5 eV": {"value": 3.9e-15, "with_the_methods'_highest_and_lowest_ionisation_energies": [3.8e-15, 4.1e-15]}, "kT = 10 eV": {"value": 2.6e-14, "with_the_methods'_highest_and_lowest_ionisation_energies": [2.6e-14, 2.7e-14]}}, "on_G₀W₀'s_levels": {"G₀W₀_levels_[binding_eV,kinetic_eV,electrons,make-up]": [[11.8, 75.6, 2, "92% O 2p"], [12.5, 71.2, 2, "81% O 2p"], [13.8, 91.9, 4, "90% F 2p"], [14.5, 108.6, 2, "73% F 2p"], [16.0, 102.3, 2, "56% O 2p"], [18.7, 293.5, 8, "96% Zn 3d"], [19.1, 214.9, 2, "67% Zn 3d"], [30.5, 74.8, 2, "76% O 2s"], [35.0, 106.5, 2, "94% F 2s"], [91.6, 150.4, 6, "100% Zn 3p", "DFT's"], [138.8, 78.7, 2, "100% Zn 3s", "DFT's"], [522.8, 793.9, 2, "100% O 1s", "DFT's"], [672.2, 1012.9, 2, "100% F 1s", "DFT's"]], "BEB_cross_section_Å²": {"12 eV": 0.0111, "15 eV": 0.365, "20 eV": 1.37, "30 eV": 3.1, "50 eV": 4.96, "70 eV": 5.74, "100 eV": 6.11, "200 eV": 5.74, "500 eV": 4.0, "1000 eV": 2.64}, "its_peak": {"eV": 116, "Å²": 6.15}, "BEB_rate_coefficient_for_Maxwellian_electrons_m³_per_s": {"kT = 2 eV": 5e-17, "kT = 3 eV": 5.7e-16, "kT = 5 eV": 4.8e-15, "kT = 10 eV": 3.1e-14}, "agreement": "Its first level, at 11.77 eV, is 1% above ωB97M-V's vertical ionisation energy. Its peak is 13% above that on Hartree–Fock's levels, and its rate at kT = 3 eV is 28% above theirs."}, "in_ωB97M-V": {"dipole_moment_D": 1.94, "mean_polarisability_Å³": 3.93}, "atoms_in_ωB97X-D3(BJ)_Å": "Zn 0.000 0.000 0.000; F -0.593 -0.390 -1.593; O 0.678 0.320 1.595; H 0.204 0.958 2.133", "run_times": ["ωB97X-D3(BJ) relaxations of a neutral species, with its vibrations, and its single points in four functionals and with spin–orbit coupling, and its ions at that structure, its Hartree–Fock orbitals and its dipole in small fields, in PySCF (4 atoms): 101 s on 4 vCPUs (Intel Xeon).", "ωB97X-D3(BJ) single points of a neutral and its cation, with the neutral's Hartree–Fock orbitals and G0W0 levels, in PySCF (4 atoms): 31 s on 4 vCPUs (AMD EPYC)."]}